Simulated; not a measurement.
{"material": "amorphous As₃₃Se₄₃S₂₄", "nominal_atomic_percent": {"As": 33.0, "S": 24.0, "Se": 43.0}, "how_its_cells_were_made": "A learned potential (a NEP) cooled 6 melts of about 100 atoms (starting temperature 1200 K) at 0.7 K/ps, under 0.3 GPa, and another, PET-MAD, annealed them. VASP, in r²SCAN+rVV10 without spin, then relaxed each glass's atoms and volume at 0 K. The melts were cooled under a load, which was chosen to bring six trial glasses near their measured densities. So fast a quench leaves more disorder than a real glass has, and the composition may really crystallise or unmix.", "cells": 6, "density": {"method": "The volume that VASP's r²SCAN+rVV10 gave after the learned potential's quench.", "known_error": "It was about 4% under the measured density in 32 chalcogenide glasses and films.", "g_per_cm3": 3.9}, "thermal_conductivity": {"method": "Calculated by the harmonic theory of Allen and Feldman, in r²SCAN+rVV10 without spin, by our plane-wave PAW DFT code. That relaxed each cell's atoms again at its volume, to 0.003 eV/Å, and found its force constants by perturbation theory, at 300 eV and Γ. They were interpolated to 4×4×4 wavevectors, with the long-ranged forces of the Born charges. A mode's diffusivity sums its couplings to the others by the heat flux, and we gave that sum's delta function a Gaussian's standard deviation of 0.42 to 0.46 meV, which is four spacings of the lower half of the modes. The modes have Bose–Einstein statistics, and the structure is frozen at every temperature. Anharmonicity, the long free paths of sound waves, any electrons' heat and a film's interfaces are left out.", "known_error": "It usually reads low, and it failed its check on changes. For about 35 chalcogenide glasses and films at room temperature, it gave a median of about 0.75 of the measured value, and 0.6 to 1.15 for eight in ten. Most bulk selenides read about 0.7, as did Ge₂Sb₂Te₅, the best-measured film, while one laboratory's films and two Te-rich glasses mostly read high. It followed the changes among bulk Ge–Ga–Se glasses, but among like tellurides it did worse than assuming none. Other temperatures are unchecked, and many such glasses soften or crystallise below 600 K.", "numerical_tests": "In tests on about ten chalcogenide cells, another k-point moved the value at 300 K by up to 4%, and the recommended 500 eV by about 1% at most. Leaving out the Born charges' forces lowered it by 2 to 6%. VASP's force constants, with our own sum, gave 7% more in one cell. Twice the atoms moved GeSe₂'s by −1 ± 3%.", "cautions": ["Some of these results are doubtful; see the notes after them."], "at_300_k_w_per_m_k": 0.148, "its_standard_error_over_the_cells": 0.004, "by_cell_at_300_k_w_per_m_k": {"1": 0.157, "2": 0.147, "3": 0.132, "4": 0.155, "5": 0.153, "6": 0.143}, "thermal_diffusivity_at_300_k_mm2_per_s": 0.108, "by_temperature_w_per_m_k": {"100 K": 0.134, "150 K": 0.142, "200 K": 0.145, "250 K": 0.147, "300 K": 0.148, "400 K": 0.149, "500 K": 0.149, "600 K": 0.15}, "notes_on_the_results": {"cautions": ["In cells 2, 4, 5 and 6, some interpolated modes away from Γ are imaginary, and are left out."]}}, "minimum_thermal_conductivity": {"method": "Cahill and Pohl's formula, for comparison, with the speeds of sound from Voigt's averages of VASP's r²SCAN+rVV10 elastic constants. For those a learned potential proposed how the ions follow a strain.", "known_error": "It reads high. For about 35 chalcogenides, the value at 300 K was a median 1.3 times the measured one, and 1.1 to 2.1 for eight in ten. Such cells' Young's moduli average about 14% under the measured ones, so the speeds are probably a little low.", "longitudinal_and_transverse_speeds_km_per_s": [2.18, 1.13], "at_300_k_w_per_m_k": 0.26, "at_high_temperature_w_per_m_k": 0.27}, "thermodynamics": {"method": "Our harmonic sums over the same r²SCAN+rVV10 modes of our DFT code, at constant volume.", "known_error": "They weren't checked against measurements. They leave out anharmonicity, expansion, the glass transition and the configurational entropy.", "heat_capacity_j_per_g_k": {"100 K": 0.244, "150 K": 0.297, "200 K": 0.325, "250 K": 0.341, "300 K": 0.35, "400 K": 0.361, "500 K": 0.366, "600 K": 0.369}, "vibrational_entropy_at_300_k_j_per_k_and_mole_of_atoms": 39.4, "zero_point_energy_mev_per_atom": 30.2}, "vibrations": {"method": "Our sums over the same harmonic r²SCAN+rVV10 modes and Allen–Feldman diffusivities of our DFT code, with the cells pooled. A participation ratio is 1 where all atoms share a mode's energy equally.", "known_error": "They weren't checked against measurements. In four cells of various glasses, VASP's wavenumbers agreed within about 5 cm⁻¹ (root mean square). So small a cell describes the lowest band poorly, and overstates a localised mode's participation ratio.", "columns": ["per cent of the modes", "their mean diffusivity in mm²/s", "per cent of the conductivity at 300 K", "their mean participation ratio at Γ", "per cent of the infrared intensity at Γ, by the Born charges of every cell"], "by_wavenumber_per_cm": {"0 to 50": [16.3, 0.299, 48.3, 0.44, 1.3], "50 to 100": [22.7, 0.153, 34.0, 0.43, 4.4], "100 to 150": [15.0, 0.068, 9.8, 0.29, 4.5], "150 to 200": [8.1, 0.022, 1.7, 0.11, 9.6], "200 to 250": [13.1, 0.028, 3.3, 0.12, 31.2], "250 to 300": [10.4, 0.018, 1.7, 0.11, 14.5], "300 to 350": [6.7, 0.015, 0.8, 0.05, 23.0], "350 to 400": [7.0, 0.009, 0.5, 0.05, 11.1], "400 to 450": [0.2, 0.0, 0.0, 0.02, 0.2], "450 to 500": [0.2, 0.0, 0.0, 0.02, 0.2], "500 to 550": [0.2, 0.0, 0.0, 0.02, 0.0]}}, "dielectric_response": {"method": "Perturbation theory in r²SCAN+rVV10 by our DFT code, on one shifted k-point, with the ions' part from the harmonic modes at Γ. One soft mode can dominate that part in a cell, so these are medians over every cell.", "known_error": "These weren't checked against measurements, and defect levels in a quenched cell's gap can inflate them. In 99 chalcogenide cells the electronic constant was a median 6% above that of a method in VASP, and the static one 9%. In cell 4, the program warned that the k-points may be too few for this response.", "electronic_dielectric_constant": 7.28, "static_dielectric_constant": 11.2, "mean_born_charges_e": {"As": 1.82, "S": -1.13, "Se": -0.76}}, "run_times": ["r²SCAN+rVV10 relaxation, perturbation theory with a field and Allen–Feldman sums in our DFT code, 6 runs (97 to 103 atoms): 712 to 1,036 s each on 16 vCPUs (AMD EPYC)."]}